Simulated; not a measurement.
{"formula": "BaAl(BO3)F2", "space_group": "P6_3/m", "property": "quasiparticle band gap", "method": {"name": "G₀W₀ from r²SCAN, without phonons or spin–orbit coupling, but for the values that name the coupling", "program": "dft", "known_error": "In our tests on 11 crystals to which it gave over 7 eV, G₀W₀ from r²SCAN missed the measured band gap by 0.45 eV on average and by up to 0.9, and was too wide in all five oxides and too narrow in three of four fluorides."}, "notes": ["For the gap with spin–orbit coupling, each band edge is moved as the coupling moves it in r²SCAN.", "Excitons absorb light below this gap: by some tens of meV in a covalent semiconductor, by up to several tenths of an eV in an oxide, and by 1 to 4 eV where molecular ions or separate groups, such as NO₂⁻ or VO₄³⁻, hold them.", "The DFT code gives the quasiparticle levels, and our own scripts extrapolate them in plane waves and k-points and interpolate them onto a denser mesh of k-points."], "structure": {"cell": {"a": 4.887, "c": 9.372}, "sites": [["Ba", "2b", 0, 0, 0], ["Al", "2c", "1/3", "2/3", 0.25], ["B", "2d", "2/3", "1/3", 0.25], ["O", "6h", 0.3829, 0.0555, 0.25], ["F", "4f", "1/3", "2/3", 0.0538]], "relaxed_in": "r²SCAN", "starting_structure": "a calculated one from the Materials Project"}, "values": {"band_gap_eV": 9.94, "gap_type": "indirect", "valence_top_at": "H", "conduction_bottom_at": "Γ", "least_direct_gap_eV": 10.16, "least_direct_gap_at": "Γ", "numerical_error_eV": 0.1, "quasiparticle_weight_at_valence_top": 0.81, "quasiparticle_weight_at_conduction_bottom": 0.87, "gap_between_the_same_states_in_r²SCAN_eV": 7.21, "gap_between_the_same_states_with_bare_exchange_eV": 17.3, "band_gap_with_spin_orbit_eV": 9.94, "least_direct_gap_with_spin_orbit_eV": 10.14}, "measured": ["Measured on BaAlBO3F2 (P-62c): optical gap 7.52 eV (UV absorption edge)."], "ground_state": {"method": "r²SCAN", "program": "dft", "energy_above_hull_meV_per_atom": 0, "band_gap_eV": 7.21, "magnetic_order": "none"}, "notes_on_the_results": {"notes": ["On 48 k-points, with the screening and the empty bands cut off at 100 eV, G₀W₀'s gap is an unconverged 9.34 eV. Extrapolating the mesh, from 24 and 48 points, changes that by −0.01 eV. Extrapolating the basis, by runs with harder PAW files and cutoffs of up to 260 eV on a coarser mesh, and by a remainder that is fitted to higher cutoffs in small cells, changes it by +0.61 eV. An edge lies between the mesh's points, where the correction is interpolated. The numerical error is about ±0.10 eV, mostly from the basis.", "Leaving out phonons usually makes so wide a gap wider than the real one, but G₀W₀ itself can fall short here, and the two errors then partly cancel: against measured gaps with the phonons' narrowing removed, G₀W₀ from r²SCAN was 0.3 eV too narrow in MgO and 0.9 in LiF.", "Spin–orbit coupling changes r²SCAN's gap by under 0.02 eV."]}, "run_times": {"this_property": ["G₀W₀@r²SCAN quasiparticle energies with their ground state, 4 runs (16 atoms): from 9 s (4 k-points, 488 bands, 100 eV screening cutoff) to 36 s (4 k-points, 989 bands, 165 eV screening cutoff) on 4 vCPUs (AMD EPYC), summing to 94 s.", "G₀W₀@r²SCAN quasiparticle energies with their ground state, 2 runs (16 atoms): 11 s (48 k-points, 488 bands, 100 eV screening cutoff) and 20 s (4 k-points, 1,901 bands, 260 eV screening cutoff) on 16 vCPUs (AMD EPYC).", "r²SCAN single point with band energies (16 atoms, 75 k-points, bands at 10 k-points): 7 s on 4 vCPUs (AMD EPYC).", "r²SCAN+SOC single point with band energies (16 atoms, 75 k-points, with a search for the band edges over many further k-points): 9 s on 16 vCPUs (AMD EPYC).", "Together these used 17 vCPU-minutes."]}}